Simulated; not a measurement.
{"formula": "NaCa2Si3O8(OH)", "space_group": "P-1", "property": "point defect", "of": {"defect": "La on Ca's site", "site": ["Ca", "2i", 0.3572, 0.9049, 0.1441]}, "method": {"name": "HSE06 supercell at one k-point, with the atoms held where r²SCAN left them after a search in PBEsol, and corrected for its size", "program": "VASP 6.6.1, with our DFT code for the band gap and the permittivities, and pydefect 0.10.1 for the correction"}, "notes": ["Charges from +1 to −1 were calculated, in a supercell of 96 atoms whose images lie 10.0 Å apart. There, at one mean-value k-point, away from Γ, VASP relaxed twelve defect structures with PBEsol, and then, with r²SCAN, the best at each charge that the defect held. A relaxation stops, often at its first step in the second functional, once it is predicted to gain under 4 meV more in the first or 8 meV in the second, and that gain is counted. One that runs out of steps may have up to 50 meV left. The size correction (after Kumagai and Oba) uses a static permittivity of 5.9 to 8.0 by axis. Of two sites it is on the one that is lowest at a charge of +1, by 0.06 eV in PBEsol. Its other charges were started only there, and on another site its levels may differ.", "Where La has a partly filled d or f shell, its levels are less sure, since its structures and spins come from semilocal functionals, and a hybrid too can misplace such a shell.", "Only the nearest neighbours are listed, so longer bonds may be left out.", "The remaining notes are on the crystal's structure and ground state.", "The gap in r²SCAN is typically 20 to 30% too narrow, by our tests."], "caution": "Some of these results are doubtful; see the notes after them.", "values": {"host_band_gap_eV": 6.76, "stable_charges": null, "transition_levels": [{"charges": "+1/0", "above_valence_band_eV": null, "below_conduction_band_eV": null}]}, "structure": {"cell": {"a": 7.027, "b": 7.033, "c": 7.971, "alpha": 102.44, "beta": 95.27, "gamma": 90.71}, "sites": [["Na", "2i", 0.1579, 0.2444, 0.4459], ["Ca", "2i", 0.3572, 0.9049, 0.1441], ["Ca", "2i", 0.3588, 0.4159, 0.1528], ["H", "2i", 0.032, 0.1354, 0.1639], ["Si", "2i", 0.1536, 0.5466, 0.784], ["Si", "2i", 0.1637, 0.0989, 0.7797], ["Si", "2i", 0.3552, 0.7645, 0.5486], ["O", "2i", 0.0405, 0.9946, 0.1858], ["O", "2i", 0.0431, 0.3464, 0.1808], ["O", "2i", 0.1137, 0.3085, 0.7346], ["O", "2i", 0.2256, 0.5895, 0.6022], ["O", "2i", 0.2263, 0.9644, 0.5986], ["O", "2i", 0.3224, 0.6038, 0.9388], ["O", "2i", 0.3267, 0.1125, 0.936], ["O", "2i", 0.3746, 0.7132, 0.3458], ["O", "2i", 0.4461, 0.2028, 0.3296]], "relaxed_in": "r²SCAN", "starting_structure": "a measured one from the Crystallography Open Database"}, "ground_state": {"method": "r²SCAN", "program": "our DFT code", "energy_above_hull_meV_per_atom": 0, "magnetic_order": "none"}, "notes_on_the_results": {"notes": ["VASP then ran HSE06 on two of the defect's structures and on the perfect cell, with the atoms held. Those are the states that were stable in r²SCAN or might become so, with any other spin that lay lowest in PBEsol but that neither of the two could hold, and the hybrid hasn't tested any other charge. The valence-band top is the perfect cell's highest level, moved by r²SCAN's step from its k-point to the true top, and the gap of 6.8 eV is HSE06's by our DFT code.", "The study in r²SCAN has these doubts. At a charge of 0 the electron settles on La, whose empty 4f levels r²SCAN puts too low, so that charge's energy and levels aren't settled. The hybrid ran only on its structures, so a level beside a charge of 0 isn't settled here either.", "As the Fermi level rises through the gap, the defect's charge seems to go from +1 to 0. (+1/0) isn't settled: at a charge of 0, the study in r²SCAN, with self-interaction taken out, traps its electron, and the hybrid binds it less than that study does, and by under 0.6 eV if at all, on a structure from that study. It isn't known whether the defect can turn negative.", "Counting from the valence-band top, the study from r²SCAN's energies, in the same gap, has (+1/0) at 5.15 eV. That study's energy at a charge of 0 isn't plain r²SCAN's, whose self-interaction tends to spread a carrier. The trapped electron's energy is taken from its orbital, as calculated in the same structure without that carrier. Not all of that study's levels are settled.", "At a charge of +1, it has 6 O at 2.34 to 2.49 Å, where Ca had 6 O at 2.31 to 2.43 Å.", "With self-interaction taken out, the study in r²SCAN traps an electron 1.61 eV from the conduction-band bottom, at a charge of 0. Methods can differ by half an eV or more on such a carrier, even on one structure.", "These further numbers aren't settled. A state at a charge of 0 isn't counted, since a carrier is bound less than in r²SCAN with its self-interaction taken out. If it is counted, then by HSE06's own states, at +1 and 0, (+1/0) lies 0.06 eV inside the conduction band.", "No starting structure put a second electron into the first one's distortion, so a state with two may lie lower than any here, which would deepen its level or add one.", "HSE06 often makes so wide a gap too narrow, by a few tenths of an eV or, in the widest, by over 2 eV, so levels may lie further from one edge or both than is given, and one just inside the true gap may be missed."], "on_the_method": {"known_error": "Twenty donors' levels were 0.13 eV from measured ones on average, but the eight deeper than 0.1 eV were 0.3 off and the worst 1.2."}}, "run_times": {"this_property": ["Our DFT code, r²SCAN single point (32 atoms, 24 k-points): 13 s on 4 vCPUs (Intel Xeon 6975P-C).", "Our DFT code, HSE06 single point with band energies (32 atoms, 18 k-points, bands at 3 k-points): 2.7 min on 16 vCPUs (AMD EPYC).", "Our DFT code, r²SCAN single point with band energies (32 atoms, 48 k-points, bands at 4 k-points): 10 s on 16 vCPUs (AMD EPYC).", "Our DFT code, r²SCAN DFPT Γ-point phonons, permittivity and Born charges with their ground state (32 atoms, 24 k-points, further k-points of its own for the field's response): 69 s on 16 vCPUs (AMD EPYC).", "pydefect, finite-size charge corrections, 18 runs: 2 to 3 s each on 4 vCPUs, summing to 49 s.", "Its runs, timed or not, include those on the perfect crystal, and the semilocal search for the defect's structures."]}}